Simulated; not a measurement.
{"formula": "CoV5O12", "space_group": "P1", "property": "electronic permittivity and Born charges", "method": {"name": "HSE06 perturbation theory, with the ions held, on the structure from r²SCAN+U (U = 2.3 eV on Co and 1 eV on V), in its magnetic order", "program": "dft", "known_error": "In our tests of HSE06 on 15 magnetic insulators, beside four in which it gave no value or didn't finish, the electronic permittivity was typically 6% from the measured one, and no crystal's mean error was much over 10%, except in two compounds of Eu, whose values were 20 and 51% too high."}, "notes": ["The indices and the reflectance, at normal incidence, hold well below the gap and above the vibrations, and the polarisability is by Clausius and Mossotti's relation. A single permittivity is a mean over directions, and the single index and the reflectance follow from the mean electronic permittivity. The principal indices are listed lowest first, and the birefringence is their spread.", "Tensors have x along a and y in the plane of a and b, and a Born tensor is that of the atom at its site's listed position, with a row for each direction of the field. An element's sites are numbered in the structure's order.", "The structure's stability wasn't tested in HSE06.", "The remaining notes are on the crystal's structure and ground state.", "In our tests on oxides, the gap in r²SCAN with a U missed measured ones by 0.5 eV on average, and was about as often too wide as too narrow.", "r²SCAN+U can choose the wrong magnetic order, or give one to a crystal that really has none.", "With a U, an order of the d orbitals can distort a crystal far more than it really does."], "caution": "Some of these results are doubtful; see the notes after them.", "structure": {"cell": {"a": 5.761, "b": 6.696, "c": 6.713, "alpha": 83.94, "beta": 74.88, "gamma": 74.65}, "sites": [["Co", "1a", 0, 0, 0], ["V", "1a", 0.0046, 0.8864, 0.5236], ["V", "1a", 0.4861, 0.2945, 0.301], ["V", "1a", 0.4972, 0.1735, 0.8275], ["V", "1a", 0.5096, 0.7012, 0.7016], ["V", "1a", 0.9885, 0.4756, 0.1194], ["O", "1a", 0.0149, 0.0087, 0.2964], ["O", "1a", 0.1165, 0.2787, 0.9525], ["O", "1a", 0.187, 0.4415, 0.2877], ["O", "1a", 0.3048, 0.7456, 0.5363], ["O", "1a", 0.3932, 0.8936, 0.875], ["O", "1a", 0.4733, 0.182, 0.5352], ["O", "1a", 0.5223, 0.4655, 0.8118], ["O", "1a", 0.6001, 0.1234, 0.1072], ["O", "1a", 0.6888, 0.4606, 0.2585], ["O", "1a", 0.8085, 0.7161, 0.5571], ["O", "1a", 0.8801, 0.0504, 0.7229], ["O", "1a", 0.9741, 0.7047, 0.0002]], "relaxed_in": "r²SCAN+U (U = 2.3 eV on Co and 1 eV on V)", "starting_structure": "a calculated one from the Alexandria database"}, "values": {"electronic_permittivity": 7.11, "refractive_index": 2.67, "principal_refractive_indices": [2.317, 2.713, 2.93], "birefringence": 0.613, "reflectance_below_the_gap": 0.206, "electronic_polarisability_Å3_per_formula_unit": 38.6, "electronic_permittivity_tensor": [[5.56, 0.58, 0.43], [0.58, 8.41, 0.19], [0.43, 0.19, 7.35]], "born_charges_e": [{"site": "Co", "mean": 2.78, "tensor": [[2.21, 0, 0.05], [-0.39, 3.14, 0.25], [-0.15, 0.21, 2.99]]}, {"site": "V1", "mean": 4.85, "tensor": [[5.89, 0.01, -0.24], [0.13, 4.34, 0.14], [0.14, -0.63, 4.31]]}, {"site": "V2", "mean": 4.33, "tensor": [[6.12, 0.31, -0.36], [-0.07, 3.25, 0.11], [0.45, -0.21, 3.63]]}, {"site": "V3", "mean": 0.5, "tensor": [[1.47, -0.59, -0.45], [-1.4, -0.38, -0.63], [-0.77, -0.42, 0.41]]}, {"site": "V4", "mean": 4.15, "tensor": [[6.14, -0.38, 0.32], [0.07, 3.02, 0.36], [-0.05, 0.2, 3.28]]}, {"site": "V5", "mean": 4.7, "tensor": [[5.84, -0.24, -0.03], [0.03, 4.28, -0.41], [0.23, 0.08, 3.97]]}, {"site": "O1", "mean": -1.72, "tensor": [[-0.81, -0.04, -0.01], [0.08, -1.01, 0.67], [-0.41, 1.22, -3.34]]}, {"site": "O2", "mean": -1.73, "tensor": [[-1.04, 0.05, 0.16], [-0.22, -2.43, -0.88], [-0.09, -0.96, -1.72]]}, {"site": "O3", "mean": -2.28, "tensor": [[-4.63, 1.6, -1.55], [0.76, -0.9, 0.25], [-2.03, 0.75, -1.31]]}, {"site": "O4", "mean": -2.52, "tensor": [[-5.26, 1.94, -1.71], [2.31, -1.28, 0.56], [-0.92, 0.22, -1.03]]}, {"site": "O5", "mean": -1.93, "tensor": [[-1.02, 0.15, -0.02], [0.29, -3.29, -2.03], [0.56, -0.81, -1.49]]}, {"site": "O6", "mean": -0.89, "tensor": [[-0.98, 0.06, 0.08], [0.13, -0.95, 0.61], [0.33, 1.34, -0.73]]}, {"site": "O7", "mean": -0.24, "tensor": [[-0.97, 0.18, 0.02], [0.95, 1.18, 0.9], [0.01, 0.33, -0.94]]}, {"site": "O8", "mean": -1.75, "tensor": [[-1.04, -0.01, 0.12], [0.67, -1.61, -0.96], [0.08, -1.64, -2.6]]}, {"site": "O9", "mean": -2.48, "tensor": [[-5.31, -1.69, 1.99], [-0.64, -0.91, 0.17], [1.86, 0.45, -1.22]]}, {"site": "O10", "mean": -2.35, "tensor": [[-4.73, -1.54, 1.66], [-2.27, -1.3, 0.98], [1.02, 0.27, -1.04]]}, {"site": "O11", "mean": -1.79, "tensor": [[-1.08, 0.18, 0.03], [-0.06, -2.06, -1.28], [-0.25, -0.9, -2.24]]}, {"site": "O12", "mean": -1.61, "tensor": [[-0.8, 0.03, -0.06], [-0.38, -3.1, 1.17], [-0.01, 0.52, -0.93]]}]}, "ground_state": {"method": "r²SCAN+U", "program": "dft", "energy_above_hull_meV_per_atom": 43, "magnetic_order": "ferromagnetic"}, "notes_on_the_results": {"notes": ["Where the gap without exact exchange is narrow or closed, as it is here, HSE06's electronic permittivity can be far off.", "The remaining notes are on the crystal's structure and ground state.", "The crystal's structure is within 0.1 Å of space group C2.", "The crystal's relaxation began in space group C2 with 18 atoms in the primitive cell, and didn't keep that symmetry."]}, "run_times": {"this_property": ["HSE06 single point (18 atoms, 36 k-points, spin-polarised): 15 min on 16 vCPUs (AMD EPYC).", "HSE06 DFPT permittivity and Born charges with their ground state (18 atoms, 36 k-points, further k-points of its own for the field's response, spin-polarised): 7.5 min on 32 vCPUs (AMD EPYC).", "Together these used 8.0 vCPU-hours."]}}